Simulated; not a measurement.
{"formula": "Ag2CoV2S6", "space_group": "C2/m", "property": "effective masses", "method": {"name": "r²SCAN without spin–orbit coupling or phonons, as the bare bands' conductivity masses, averaged over each edge's carriers at 300 K", "program": "The DFT code and BoltzTraP2 26.3.1"}, "notes": ["A carrier's mass is the harmonic mean over directions.", "The distance to the next band is the least at one k-point, among the states within 0.1 eV of the edge.", "A density-of-states mass is that of one band with both spins which would hold as many carriers.", "The moments are held in their order, which a real crystal may have lost at 300 K. Another order, even of nearly the same energy, can halve or double a heavy mass.", "Coordinates of k are in the reciprocal axes of the conventional cell.", "The remaining notes are on the crystal's structure and ground state.", "r²SCAN can choose the wrong magnetic order, or give one to a crystal that really has none."], "caution": "Some of these results are doubtful; see the notes after them.", "structure": {"cell": {"a": 14.745, "b": 10.121, "c": 5.845, "beta": 102.93}, "sites": [["Ag", "4g", 0, 0.159, 0], ["Ag", "4h", 0, 0.3503, 0.5], ["Co", "4i", 0.2488, 0, 0.274], ["V", "8j", 0.2464, 0.1435, 0.7427], ["S", "4i", 0.1429, 0, 0.518], ["S", "4i", 0.3421, 0, 0.0011], ["S", "8j", 0.1618, 0.3344, 0.5363], ["S", "8j", 0.165, 0.1633, 0.055]], "relaxed_in": "r²SCAN", "starting_structure": "a calculated one from the Alexandria database"}, "values": {"electron_mass_mₑ": 7.3, "electron_masses_by_direction_mₑ": {"at 4° from c": 3.9, "along b": 9.7, "at 4° from the normal to the bc plane": 21}, "electron_density_of_states_mass_mₑ": 5.1, "effective_density_of_conduction_states_at_300_K_per_cm3": 2.9e+20, "conduction_bottom_at": "Γ", "distance_to_the_next_conduction_band_of_its_spin_eV": 0.01, "distance_to_the_conduction_bottom_of_the_other_spin_eV": 0.52, "hole_mass_mₑ": 5.6, "hole_masses_by_direction_mₑ": {"at 23° from c": 3.3, "at 13° from [101]": 7.3, "along b": 10}, "hole_density_of_states_mass_mₑ": 5.7, "effective_density_of_valence_states_at_300_K_per_cm3": 3.4e+20, "valence_top_at": "near k = (0.87, 0, −0.19)", "distance_to_the_next_valence_band_of_its_spin_eV": 0.0, "distance_to_the_valence_top_of_the_other_spin_eV": 0.02}, "ground_state": {"method": "r²SCAN", "program": "dft", "energy_above_hull_meV_per_atom": 45, "magnetic_order": "ferromagnetic", "kind_of_order_is_decided_in_this_method": false}, "notes_on_the_results": {"notes": ["HSE06 puts the conduction bottom near k = (0.5, 0, 0.33), so the electrons' masses may differ from these.", "HSE06 puts the valence top at zone-boundary point k = (1, 0, 0), so the holes' masses may differ from these.", "The gap of these bands, 0.49 eV, is well under HSE06's, 1.28, but HSE06 can overstate the gaps of such compounds, so either may be the nearer.", "The real crystal may be a metal, without these band edges.", "The remaining notes are on the crystal's structure and ground state.", "The crystal's relaxation began in space group C2/m with 11 atoms in the primitive cell, and didn't keep that symmetry.", "The magnetic order is undecided, since an order that lay near or below parallel spins in rougher runs has no final run on this structure.", "Without a U, the gap in r²SCAN of a compound with moments on an open d shell can be several times too narrow."], "on_the_method": {"known_error": "We have no test on magnets or on bands as narrow as its electrons' and holes', whose masses depend strongly on the functional, and whose real carriers often hop as small polarons."}}, "run_times": {"this_property": ["r²SCAN single point with band energies, 7 runs (22 atoms, 96 k-points, spin-polarised): from 16 s (bands at 1 k-point) to 2.5 min (bands at 320 k-points) on 16 vCPUs, summing to 11 min.", "BoltzTraP2, band interpolation and Boltzmann transport (22 atoms, 12 bands, 694 irreducible k-points): 38 s on 4 vCPUs (AMD EPYC).", "Together these used 2.9 vCPU-hours."]}}